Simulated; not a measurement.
{"formula": "V5Ir4Pt", "space_group": "P4/mmm", "property": "Bader charges", "method": {"name": "r²SCAN, with Bader's analysis of the density", "program": "our DFT code", "known_error": "In our tests on over 100 crystals, our DFT code's and VASP's mean charges of an element differed by 0.01 e in the median, and by about 0.3 e at most, in perchlorates, where our DFT code's match a calculation with all the electrons."}, "notes": ["A Bader charge is not an oxidation state: in a salt it's usually smaller, and in an alloy it also counts how the atoms share the space.", "Our own script averages the atoms' charges, and gives any maximum of the density on a bond between two like atoms of a non-metal or metalloid to those atoms.", "Electrons between the atoms, as in an electride, count as an atom's unless the density has a maximum there.", "The values leave out spin–orbit coupling."], "caution": "The crystal's structure or ground state is in some doubt; see the notes after the results.", "values": {"mean_charges_e": {"V": 1.17, "Ir": -1.18, "Pt": -1.11}, "mean_basin_volumes_Å3": {"V": 9.3, "Ir": 18.1, "Pt": 18.8}}, "structure": {"cell": {"a": 2.732, "c": 18.444}, "sites": [["V", "1a", 0, 0, 0], ["V", "2g", 0, 0, 0.198], ["V", "2g", 0, 0, 0.3951], ["Ir", "2h", 0.5, 0.5, 0.0987], ["Ir", "2h", 0.5, 0.5, 0.2963], ["Pt", "1d", 0.5, 0.5, 0.5]], "relaxed_in": "r²SCAN", "starting_structure": "a calculated one from the Alexandria database"}, "ground_state": {"method": "r²SCAN", "program": "our DFT code", "energy_above_hull_meV_per_atom": 48, "magnetic_order": "antiferromagnetic"}, "notes_on_the_results": {"notes": ["The remaining notes are on the crystal's structure and ground state.", "DFT often gives a metal weak moments that the real one lacks, so this one's may not be real."]}, "run_times": {"this_property": ["Our DFT code, r²SCAN single point with Bader charges (20 atoms, 324 k-points, spin-polarised): 81 s on 16 vCPUs (AMD EPYC)."]}}